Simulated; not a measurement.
{"formula": "BaGa4O7", "space_group": "Pmn2_1", "property": "self-trapping of a carrier as a small polaron", "of": {"carrier": "electron"}, "method": {"name": "r²SCAN supercell at one k-point, searched from several distortions in PBEsol, with the carrier's self-interaction avoided by taking its energy from an orbital of the distorted, neutral cell and its forces from a run with a twentieth of it, and corrected for the cell's size", "program": "VASP 6.6.1, with our DFT code for the permittivities, and pydefect 0.10.1 for the correction", "known_error": "In 34 cases in oxides and halides, of which only three were free holes, it agreed with measurement on whether a carrier traps itself."}, "notes": ["A starting distortion around a single atom was calculated for Ga, and for no other element.", "Only a few of the crystal's bonds and sites were distorted, so a trap elsewhere isn't ruled out.", "The remaining notes are on the crystal's structure and ground state.", "The gap in r²SCAN is typically 20 to 30% too narrow, by our tests."], "structure": {"cell": {"a": 13.109, "b": 5.237, "c": 4.985}, "sites": [["Ba", "2a", 0, 0.1772, 0], ["Ga", "4b", 0.1172, 0.6782, 0.4955], ["Ga", "4b", 0.249, 0.1871, 0.4841], ["O", "2a", 0, 0.8244, 0.3799], ["O", "4b", 0.1265, 0.7232, 0.8597], ["O", "4b", 0.1282, 0.3399, 0.4109], ["O", "4b", 0.2319, 0.8505, 0.3551]], "relaxed_in": "r²SCAN", "starting_structure": "a calculated one from the Alexandria database"}, "values": {"trapping_energy_eV": 0.0}, "ground_state": {"method": "r²SCAN", "program": "our DFT code", "energy_above_hull_meV_per_atom": 37, "magnetic_order": "none"}, "notes_on_the_results": {"notes": ["The supercell has 96 atoms, and its images lie 10.5 Å apart. In that cell, at one mean-value k-point, away from Γ, VASP relaxed three starting distortions with PBEsol, in which none bound the electron, and then the likeliest of them with r²SCAN. In r²SCAN, at that k-point, the undistorted cell's lowest empty orbital is 58% on O and 38% on Ga, counting only what lies within spheres about the atoms, which would miss much of it if it is s-like.", "No self-trapped electron was found. Held on and around one Ga (one with 4 O neighbours), it costs 0.50 eV more than a free electron at the conduction-band bottom, and is on the verge of spreading out. So the trapping energy is given as 0. A large polaron, wider than the cell, isn't ruled out.", "The remaining notes are on the crystal's structure and ground state.", "The crystal lies 37 meV per atom above another structure of this formula, one built by analogy with a form of BaFe₄O₇, in space group P6_3/m."]}, "run_times": {"this_property": ["Our DFT code, r²SCAN single point (24 atoms, 32 k-points): 17 s on 4 vCPUs (AMD EPYC).", "Our DFT code, r²SCAN DFPT Γ-point phonons, permittivity and Born charges with their ground state (24 atoms, 32 k-points, further k-points of its own for the field's response): 2.0 min on 16 vCPUs (AMD EPYC).", "pydefect, finite-size charge corrections: 5 s on 4 vCPUs (AMD EPYC)."]}}